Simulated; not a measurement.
{"formula": "CeNi4Al", "space_group": "Cmmm", "property": "electric field gradients and quadrupole couplings", "method": {"name": "r²SCAN", "program": "our DFT code", "known_error": "In our tests on 74 crystals, none a known magnet or with a U, 83 quadrupole couplings lay typically 10% from the measured ones, but small ones can be far off, and in four salts with nearly degenerate d orbitals Fe's Mössbauer splittings were mostly 1.6 to 3 times too large."}, "notes": ["The gradients are for atoms at rest. Vzz is the tensor's principal value of largest size. A coupling is the size of eQVzz/h, for the isotope's tabulated quadrupole moment Q (Stone, IAEA, INDC(NDS)-0833, 2021). A site's number counts its element's sites in the structure's order.", "Spin–orbit coupling is left out, which can move the gradients at and beside Ce. In our tests it moved some heavy elements' by next to nothing, and Bi's in Bi₂Se₃ by over half.", "The gradients are those of the magnetic state, whose order, uneven filling of the orbitals or slight distortion can give a site a gradient or an asymmetry that the structure's symmetry forbids. Where it makes a site's atoms differ, the largest is given. An NQR line leaves out the hyperfine field of that order, which would split it.", "The remaining notes are on the crystal's structure and ground state.", "r²SCAN leaves the 4f electron of trivalent Ce at the Fermi level, which can make an insulator a metal. A partly filled 4f shell has several states in r²SCAN, and a calculation can end in one that is up to 0.1 eV per atom above the lowest."], "caution": "Some of these results are doubtful; see the notes after them.", "structure": {"cell": {"a": 5.024, "b": 8.282, "c": 4.048}, "sites": [["Ce", "2a", 0, 0, 0], ["Ni", "4f", 0.25, 0.25, 0.5], ["Ni", "4i", 0, 0.3281, 0], ["Al", "2c", 0.5, 0, 0.5]], "relaxed_in": "r²SCAN", "starting_structure": "a calculated one from the Materials Project"}, "values": {"sites": {"Ce": {"Vzz_1e21_V_per_m2": null}, "Ni1": {"Vzz_1e21_V_per_m2": 3.31, "asymmetry": 0.33, "isotope": "61Ni", "quadrupole_coupling_size_MHz": 13.0, "highest_NQR_line_MHz": 6.61}, "Ni2": {"Vzz_1e21_V_per_m2": -2.91, "asymmetry": 0.92, "isotope": "61Ni", "quadrupole_coupling_size_MHz": 11.4, "highest_NQR_line_MHz": 6.46}, "Al": {"Vzz_1e21_V_per_m2": -2.14, "asymmetry": 0.91, "Vzz_axis": "along b", "isotope": "27Al", "quadrupole_coupling_size_MHz": 7.58, "highest_NQR_line_MHz": 2.04}}}, "ground_state": {"method": "r²SCAN", "program": "our DFT code", "energy_above_hull_meV_per_atom": 0, "magnetic_order": "ferromagnetic", "kind_of_order_is_decided_in_this_method": false}, "notes_on_the_results": {"notes": ["In 10²¹ V/m², Vzz comes out as −6.86 (asymmetry 0.66) at Ce. That isn't given as a value, since the f shell may be partly filled, and this calculation can't be relied on for which of its orbitals are filled.", "By Löwdin's projections, Al's p orbital along the axis of Vzz holds 0.96 electrons, and the two across it 0.82 each on average. These counts move charge from anions to cations, so they compare only between sites with like neighbours, and to about 0.03 electron. In our tests an imbalance of under 0.2 electron followed the gradient poorly.", "The gradient at Ni1 and Ni2 is less sure than the known error says. In our repeats of gradients over 0.3 × 10²¹ V/m² that passed our other checks, our DFT code's and VASP's sizes differed by over a quarter at 17 of 48 sites of Ni and 12 of 44 of Ir, against 4% of all others.", "At Ni1 and Ni2, a coarser mesh of k-points may change the gradient by up to a quarter, or by 0.04 × 10²¹ V/m² where it is small.", "Where the asymmetry is near 1, Vzz's sign and axis say little.", "The remaining notes are on the crystal's structure and ground state.", "The magnetic order is undecided, since the lowest states are too close to rank with confidence. DFT often gives a metal weak moments that the real one lacks, so this one's may not be real."]}, "run_times": {"this_property": ["Our DFT code, r²SCAN single point with electric field gradients, 2 runs (6 atoms, spin-polarised): 52 s (2,160 k-points) and 6.8 min (4,608 k-points) on 16 vCPUs.", "Our DFT code, r²SCAN single point (6 atoms, 1,008 k-points, spin-polarised): 4.2 min on 4 vCPUs (Intel Xeon).", "Together these used 2.3 vCPU-hours."]}}